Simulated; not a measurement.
{"formula": "DyNi2P2", "space_group": "I4/mmm", "property": "orbital make-up of the electronic states", "method": {"name": "r²SCAN, with Löwdin's projections of the states", "program": "our DFT code", "known_error": "In our tests on 61 crystals, our DFT code and VASP agreed within 0.05 eV on a centre and 1 point on a share nine times in ten, but another choice of orbitals often changes a share by 10 to 60% of itself, and typically moves a centre by 0.1 eV, or by 0.3 for an early metal's d and 0.7 for a metal's p."}, "notes": ["Our DFT code projects the states on free atoms' orbitals, made orthogonal by Löwdin's method, and our own script averages over energy, so counts and shares are approximate.", "A shell's centre is the mean energy of the middle 80% of its filled states, over all its element's atoms, and its marks are the means around their 10% and 90% points. Its count includes its share of the bonds, so a formally empty shell has one too.", "Energies are from the Fermi level, and states are counted down to −12 eV, or −17 for Dy 5d and P 3p. A shell may have gaps between its marks, so its centre is a mean and needn't be a level. Weight in a distant band can pull a mark far out, and the centre too.", "Densities of states are of both spins, and are converged to about 5%, except beside narrow peaks and in dips. Those at the Fermi level are averaged over about 0.1 eV, so beside a steep edge they take in its tail.", "The rest of the states lies in shells that aren't named, such as most elements' outer s, or in no orbital, as between the atoms. Most metals' empty p shells aren't projected on, so their neighbours' counts and shares take in part of that weight.", "The d shell of Dy is wide enough to take in part of the neighbours' states, so its weight in the filled states and at the Fermi level can be too high.", "The remaining notes are on the crystal's structure and ground state.", "Dy is calculated as trivalent, with its 4f electrons held in the core, so their moment and levels are left out. Its PAW file is pslibrary's, regenerated with an added f projector that was set by agreement with VASP."], "values": {"filled_shells": {"Dy 5d": {"electrons_per_atom": 2.4, "centre_eV": -3.88, "lower_mark_eV": null, "upper_mark_eV": -0.7}, "Ni 3d": {"electrons_per_atom": 8.9, "centre_eV": -2.55, "lower_mark_eV": -4.7, "upper_mark_eV": -0.9}, "P 3p": {"electrons_per_atom": 3.7, "centre_eV": -5.38, "lower_mark_eV": -7.9, "upper_mark_eV": -2.1}}, "states_at_the_fermi_level_per_eV_per_atom": 0.3, "mean_states_per_eV_per_atom_in_ranges_from_the_fermi_level": {"−1.5 to 0 eV": 0.65, "−0.3 to 0 eV": 0.36, "0 to 0.3 eV": 0.25, "0 to 1.5 eV": 0.31}, "shares_at_the_fermi_level_percent": {"Ni 3d": 48, "P 3p": 24, "Dy 5d": 19, "the rest": 9}, "states_at_the_fermi_level_per_eV_per_atom_of_its_element": {"Dy 5d": 0.28, "Ni 3d": 0.37, "P 3p": 0.18}}, "structure": {"cell": {"a": 3.857, "c": 9.302}, "sites": [["Dy", "2a", 0, 0, 0], ["Ni", "4d", 0, 0.5, 0.25], ["P", "4e", 0, 0, 0.3759]], "relaxed_in": "r²SCAN", "starting_structure": "a calculated one from the Materials Project"}, "ground_state": {"method": "r²SCAN", "program": "our DFT code", "energy_above_hull_meV_per_atom": 0, "magnetic_order_without_4f_moments": "none"}, "notes_on_the_results": {"notes": ["Part of Dy 5d lies far down, among the s bands, which pull its lower mark down to −10.9 eV, so that isn't given as a value.", "Within 1.5 eV of the Fermi level the density of states, per eV and atom and averaged over about 0.1 eV, is highest (1.31) at −0.85 eV. It stays above half of that from −1.13 to −0.63 eV. Within 1.5 eV of the Fermi level it is lowest (0.18) at +0.60 eV."]}, "run_times": {"this_property": ["Our DFT code, r²SCAN single point with density of states (5 atoms, 10×10×10 k-mesh, 18×18×18 k-mesh for the density of states): 27 s on 4 vCPUs (AMD EPYC)."]}}